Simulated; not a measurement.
{"formula": "Y3IrPtIn3", "space_group": "P-6", "property": "relaxed structure and formation energy", "method": {"name": "r²SCAN", "program": "our DFT code", "known_error": "On alloys and other crystals with few anions or none in our tests, it missed measured formation enthalpies by 0.05 eV per atom and volumes by 1.5% on average. Its competing phases and elements may have used any of our builds. Put on one zero, their energies agreed within 0.13 meV per atom in nine of ten, but about one magnetic run in fifty ended in another state."}, "notes": ["A learned potential took the relaxation's first steps, and DFT finished it. No distortion of lower symmetry was looked for, except any that an order of spins or orbitals brings, so the crystal may be unstable against one.", "The values with spin–orbit coupling rest on a further run, with no atom moved. All the others leave it out. In our tests on six compounds, our DFT code and VASP differed by 0.01 eV per atom on average in the coupling's effect on the formation energy.", "The hull is built from a list of measured and predicted phases of these elements, in the same method. Most of those were relaxed by a learned potential and then loosely by DFT, which in a few left the potential's cell as it was.", "In our tests the cohesive energies of 22 transition metals missed by 0.4 eV per atom on average, and a compound carries its elements' errors in proportion.", "The states at the Fermi level are averaged over about 0.1 eV.", "The formation energy is relative to hcp Y (ferromagnetic in r²SCAN, unlike the real metal; the moments lower that metal by about 40 meV per Y atom), fcc Ir, fcc Pt and tetragonal In.", "Our list of phases has no other structure of this formula, so none was compared."], "values": {"formation_energy_eV_per_atom": -0.879, "energy_above_hull_meV_per_atom": 26, "cohesive_energy_eV_per_atom": 4.92, "band_gap_eV": 0.0, "states_at_fermi_level_per_eV_per_atom": 0.54, "unenhanced_sommerfeld_coefficient_mJ_per_K2_per_mol_of_atoms": 1.27, "density_g_per_cm3": 8.96, "volume_Å3_per_atom": 23.12, "magnetic_order": "none", "formation_energy_with_spin_orbit_eV_per_atom": -0.865, "band_gap_with_spin_orbit_eV": 0.0, "states_at_fermi_level_with_spin_orbit_per_eV_per_atom": 0.53, "dimensions_of_bonding": 3, "is_polar": false, "nearest_neighbours_Å": {"Y–Ir": 2.89, "Y–Pt": 2.97, "Ir–In": 3.0}, "neighbours": {"Y": "2 Ir at 2.89 Å, 2 Pt at 2.97 Å, 6 In (2 at 3.21, 2 at 3.31 and 2 at 3.37 Å) and 2 Y at 3.66 Å", "Ir": "6 Y at 2.89 Å and 3 In at 3.00 Å", "Pt": "6 Y at 2.97 Å and 3 In at 3.01 Å", "In": "1 Ir at 3.00 Å, 1 Pt at 3.01 Å, 4 In (2 at 3.08 and 2 at 3.66 Å) and 6 Y (2 at 3.21, 2 at 3.31 and 2 at 3.37 Å)"}, "shortest_distances_of_other_pairs_Å": {"Ir–Ir": 3.66, "Pt–Pt": 3.66}, "lowest_mixture_of_other_formulas": [{"formula": "YPtIn", "space_group": "P-62m", "share_of_atoms": 0.375, "formation_energy_eV_per_atom": -1.126, "structure_is_from": "the Materials Project"}, {"formula": "Y11Ir4In9", "space_group": "Cmmm", "share_of_atoms": 0.321, "formation_energy_eV_per_atom": -0.774, "structure_is_from": "Alexandria"}, {"formula": "Y3Ir2In4", "space_group": "P-6", "share_of_atoms": 0.281, "formation_energy_eV_per_atom": -0.767, "structure_is_by_analogy": true}, {"formula": "Y2Ir2In", "space_group": "Immm", "share_of_atoms": 0.022, "formation_energy_eV_per_atom": -0.849, "structure_is_from": "OQMD"}], "energy_above_that_mixture_meV_per_atom": 26}, "structure": {"cell": {"a": 7.638, "c": 3.66}, "sites": [["Y", "3j", 0.0841, 0.3257, 0], ["Ir", "1b", 0, 0, 0.5], ["Pt", "1d", "1/3", "2/3", 0.5], ["In", "3k", 0.433, 0.3322, 0.5]], "relaxed_in": "r²SCAN", "before_relaxation": {"source": "a calculated one from the Open Quantum Materials Database", "space_group": "P-6", "cell": {"a": 7.655, "c": 3.684}, "sites": [["Y", "3j", 0.0829, 0.3265, 0], ["Ir", "1b", 0, 0, 0.5], ["Pt", "1d", "1/3", "2/3", 0.5], ["In", "3k", 0.4311, 0.331, 0.5]]}}, "notes_on_the_results": {"notes": ["No lower state came from starting with parallel or opposed spins."]}, "run_times": {"relaxation_and_ground_state": ["The learned potential PET-MAD, first guess at the structure, which DFT may not use (8 atoms): 12 s on 4 vCPUs (AMD EPYC).", "Our DFT code, r²SCAN single point, 7 runs (8 atoms): from 10 s (250 k-points, light settings) to 22 s (686 k-points) on 4 vCPUs (AMD EPYC), summing to 2.1 min.", "Our DFT code, r²SCAN single point, 5 runs (spin-polarised, light settings): from 10 s (16 atoms, 5×5×5 k-mesh) to 34 s (16 atoms, 180 k-points) on 16 vCPUs (AMD EPYC), summing to 2.1 min.", "Our DFT code, r²SCAN relaxation (8 atoms, 250 k-points, 5 steps): 9 s on 16 vCPUs (AMD EPYC).", "Our DFT code, r²SCAN single point with band energies (8 atoms, 275 k-points, bands at 156 k-points): 12 s on 16 vCPUs (AMD EPYC).", "Our DFT code, r²SCAN single point with density of states (8 atoms, 128 k-points, 1,024-point k-mesh for the density of states): 21 s on 4 vCPUs (AMD EPYC).", "Our DFT code, r²SCAN+SOC single point with density of states (8 atoms, 128 k-points, 1,024-point k-mesh for the density of states): 23 s on 16 vCPUs (AMD EPYC).", "Together these used 56 vCPU-minutes."]}}